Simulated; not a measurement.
{"formula": "Sc2V2C3", "space_group": "C2/m", "property": "plasma frequency and Fermi velocity", "method": {"name": "r²SCAN", "program": "The DFT code and BoltzTraP2 26.3.1", "known_error": "In our tests on 28 metals, its plasma frequencies missed the measured ones by 13% in the median and were mostly too high, most of all in the magnets Fe and FeSn, at 1.7 and 2.6 times the measured."}, "notes": ["BoltzTraP2 interpolated the bands from 704 irreducible k-points. The sums over the Fermi surface are at 300 K, without spin–orbit coupling. The plasma frequency is Drude's, unscreened. All electrons are taken to have one mean free path λ, which isn't calculated. Correlations that make electrons heavier are left out."], "structure": {"cell": {"a": 10.756, "b": 3.155, "c": 5.338, "beta": 108.47}, "sites": [["Sc", "4i", 0.3886, 0, 0.159], ["V", "4i", 0.1511, 0, 0.3343], ["C", "2a", 0, 0, 0], ["C", "4i", 0.2499, 0, 0.73]], "relaxed_in": "r²SCAN", "starting_structure": "a calculated one from the Alexandria database"}, "values": {"plasma_frequency_eV": 3.13, "rms_fermi_velocity_1e5_m_per_s": 3.03, "resistivity_times_mean_free_path_1e-16_ohm_m2": 16.7, "lowest_plasma_frequency_eV": 2.21, "highest_plasma_frequency_eV": 4.07, "resistivity_times_mean_free_path_along_best_axis_1e-16_ohm_m2": 9.92, "resistivity_times_mean_free_path_along_worst_axis_1e-16_ohm_m2": 32.1}, "ground_state": {"method": "r²SCAN", "program": "dft", "energy_above_hull_meV_per_atom": 0, "magnetic_order": "none"}, "notes_on_the_results": {"notes": ["The plasma frequency is 4.07 eV along b, 2.83 at 5° from the normal to the bc plane and 2.21 at 5° from c, with a root mean square of 3.13. On their own k-mesh, these sums have 0.50 states per eV and atom at the Fermi level.", "The resistivity times λ is 9.92 × 10⁻¹⁶ Ω m² along b, 20.8 at 4° from the normal to the bc plane and 32.1 at 4° from c, with a harmonic mean of 16.7."]}, "run_times": {"this_property": ["r²SCAN single point with band energies, 3 runs (7 atoms, 600 k-points): from 9 s (bands at 262 k-points) to 13 s (bands at 704 k-points) on 16 vCPUs (AMD EPYC), summing to 31 s.", "BoltzTraP2, band interpolation and Boltzmann transport, 2 runs (7 atoms, 4 bands): 5 s (262 irreducible k-points) and 5 s (704 irreducible k-points) on 4 vCPUs (Intel Xeon).", "Together these used 8.9 vCPU-minutes."]}}